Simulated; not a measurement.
{"formula": "MgVSi2O6", "space_group": "C2/c", "property": "band gap", "method": {"name": "HSE06, without phonons or spin–orbit coupling", "program": "dft", "known_error": "In our tests on seven magnetic oxides of Ti or V, HSE06's gap was 0.9 to 2.2 eV wider than the measured one."}, "notes": ["Whether the gap is direct is judged in the zone of the magnetic cell, which is twice as large as the crystal's primitive cell and folds its bands.", "Excitations within a partly filled d shell can absorb light far below this gap.", "The remaining notes are on the crystal's structure and ground state.", "r²SCAN+U can choose the wrong magnetic order, or give one to a crystal that really has none."], "caution": "The crystal's structure or ground state is in some doubt; see the notes after the results.", "values": {"band_gap_eV": 3.56, "gap_type": "indirect", "least_direct_gap_eV": 3.59, "sizes_of_the_largest_moments_within_atomic_spheres_μB": {"V": 2.27}}, "structure": {"cell": {"a": 10.078, "b": 8.81, "c": 5.287, "beta": 111.5}, "sites": [["Mg", "4e", 0, 0.0984, 0.25], ["V", "4e", 0, 0.7298, 0.25], ["Si", "8f", 0.2106, 0.4099, 0.2077], ["O", "8f", 0.1172, 0.0885, 0.6669], ["O", "8f", 0.1284, 0.2522, 0.1716], ["O", "8f", 0.1533, 0.471, 0.8867]], "relaxed_in": "r²SCAN+U (U = 1 eV on V)", "starting_structure": "a calculated one from the Alexandria database"}, "ground_state": {"method": "r²SCAN+U", "program": "dft", "energy_above_hull_meV_per_atom": 29, "band_gap_eV": 2.68, "magnetic_order": "antiferromagnetic"}, "notes_on_the_results": {"notes": ["The remaining notes are on the crystal's structure and ground state.", "Another structure of this formula, one from the Materials Project in space group Pbca, lies 13 meV per atom below the crystal."]}, "run_times": {"this_property": ["HSE06 single point with band energies (40 atoms, 18 k-points, bands at 7 k-points, spin-polarised): 74 s on 16 vCPUs (AMD EPYC)."]}}